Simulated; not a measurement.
{"formula": "La3Cu4Ga7", "space_group": "C2/m", "property": "electric field gradients and quadrupole couplings", "method": {"name": "r²SCAN", "program": "dft", "known_error": "In our tests on 74 crystals, 83 quadrupole couplings of various elements lay typically 10% from the measured ones, and within 25% four times in five, though small ones can be far off."}, "notes": ["The gradients are for atoms at rest. Vzz is the tensor's principal value of largest size. A coupling is the size of eQVzz/h, for the isotope's tabulated quadrupole moment Q (Stone, IAEA, INDC(NDS)-0833, 2021). A site's number counts its element's sites in the structure's order."], "caution": "Some of these results are doubtful; see the notes after them.", "values": {"sites": {"La1": {"Vzz_1e21_V_per_m2": -4.77, "asymmetry": 0.68, "isotope": "139La", "quadrupole_coupling_size_MHz": 23.8, "highest_NQR_line_MHz": 4.84}, "La2": {"Vzz_1e21_V_per_m2": 4.47, "asymmetry": 0.99, "isotope": "139La", "quadrupole_coupling_size_MHz": 22.3, "highest_NQR_line_MHz": 4.26}, "Cu1": {"Vzz_1e21_V_per_m2": 2.14, "asymmetry": 0.82, "Vzz_axis": "at 58° to its shortest bond (to Cu)", "isotope": "63Cu", "quadrupole_coupling_size_MHz": 11.4, "highest_NQR_line_MHz": 6.3}, "Cu2": {"Vzz_1e21_V_per_m2": -1.87, "asymmetry": 0.49, "Vzz_axis": "at 27° to its shortest bond (to Cu)", "isotope": "63Cu", "quadrupole_coupling_size_MHz": 9.94, "highest_NQR_line_MHz": 5.17}, "Ga1": {"Vzz_1e21_V_per_m2": 4.55, "asymmetry": 0.94, "isotope": "69Ga", "quadrupole_coupling_size_MHz": 18.8, "highest_NQR_line_MHz": 10.7}, "Ga2": {"Vzz_1e21_V_per_m2": 7.93, "asymmetry": 0.04, "isotope": "69Ga", "quadrupole_coupling_size_MHz": 32.8, "highest_NQR_line_MHz": 16.4}, "Ga3": {"Vzz_1e21_V_per_m2": -5.54, "asymmetry": 0.95, "isotope": "69Ga", "quadrupole_coupling_size_MHz": 22.9, "highest_NQR_line_MHz": 13.1}, "Ga4": {"Vzz_1e21_V_per_m2": -0.93, "asymmetry": 0.71, "isotope": "69Ga", "quadrupole_coupling_size_MHz": 3.86, "highest_NQR_line_MHz": 2.09}}}, "structure": {"cell": {"a": 15.911, "b": 4.306, "c": 9.62, "beta": 126.44}, "sites": [["La", "2a", 0, 0, 0], ["La", "4i", 0.3099, 0, 0.3215], ["Cu", "4i", 0.342, 0, 0.6985], ["Cu", "4i", 0.4932, 0, 0.2774], ["Ga", "2c", 0, 0, 0.5], ["Ga", "4i", 0.1307, 0, 0.4019], ["Ga", "4i", 0.1389, 0, 0.8628], ["Ga", "4i", 0.3371, 0, 0.9601]], "relaxed_in": "r²SCAN", "starting_structure": "a guess, made by putting other elements into another crystal's structure, and relaxing or resizing it with learned potentials"}, "ground_state": {"method": "r²SCAN", "program": "dft", "energy_above_hull_meV_per_atom": 93, "magnetic_order": "none"}, "notes_on_the_results": {"notes": ["By Löwdin's projections, Cu1's d orbitals hold 9.69 electrons, and dxy + dx²−y² − (dxz + dyz)/2 − dz² is −0.03, with z along the axis of Vzz; Cu2's d orbitals hold 9.71 electrons, and dxy + dx²−y² − (dxz + dyz)/2 − dz² is +0.02, with z along the axis of Vzz. These counts move charge from anions to cations, so they compare only between sites with like neighbours, and to about 0.03 electron. A positive imbalance makes Vzz more positive, but uneven p orbitals, which aren't counted, often outweigh it.", "At La1, La2, Ga1, Ga2, Ga3 and Ga4, a coarser mesh of k-points may change the gradient by up to a quarter, or by 0.04 × 10²¹ V/m² where it is small.", "Where the asymmetry is near 1, Vzz's sign and axis say little."]}, "run_times": {"this_property": ["r²SCAN single point with electric field gradients, 2 runs (14 atoms): 42 s (675 k-points) and 65 s (375 k-points) on 16 vCPUs (Intel Xeon).", "r²SCAN single point (14 atoms, 375 k-points): 39 s on 16 vCPUs (Intel Xeon).", "Together these used 39 vCPU-minutes."]}}